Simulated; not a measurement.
{"series": "Guests making the same hops into vacancies of amorphous W₄N: hop 3, between sites of W", "what_changes": "the guest", "about": "These values are gathered from the members' own records, and the series may have further members that aren't given here. A pair of members is compared in the methods that have both. The methods disagree on it if two put it in opposite orders, each by more than any stated margin, and it's otherwise too close to tell if one is within that margin. Signs are counted likewise. A percentage is null where the mean size is within the margin. Agreement between methods doesn't show that they're right.", "quantities": [{"quantity": "the energy of putting the guest on that site, against both elements, in eV", "methods_and_checks": ["Plane-wave PAW DFT, on paths that a learned potential proposed, in cells of 100 to 120 atoms that learned potentials quenched. The other methods are single points on them, and PBEsol's and RPBE's are scaled to their own volumes. This sort of host hasn't been checked. In metallic glasses, changes between guests in the main method's mean activation over the host's own atom missed those in measured activation energies of diffusion by 105% of their size. Sites differ, and one guest's barriers in one host scatter by a median 60% of their mean."], "members": [{"member": "Li", "r²SCAN": 0.96, "PBEsol": 1.07, "RPBE": 0.96}, {"member": "Be", "r²SCAN": 0.1, "PBEsol": 0.19, "RPBE": 0.14}, {"member": "B", "r²SCAN": 0.48, "PBEsol": 0.48, "RPBE": 0.49}, {"member": "Na", "r²SCAN": 3.01, "PBEsol": 3.22, "RPBE": 3.15}, {"member": "Mg", "r²SCAN": 0.91, "PBEsol": 1.02, "RPBE": 0.96}, {"member": "Al", "r²SCAN": -0.6, "PBEsol": -0.45, "RPBE": -0.45}, {"member": "Si", "r²SCAN": -0.74, "PBEsol": -0.85, "RPBE": -0.61}, {"member": "P", "r²SCAN": -0.54, "PBEsol": -0.73, "RPBE": -0.38}, {"member": "K", "r²SCAN": 5.38, "PBEsol": 5.36, "RPBE": 5.64}, {"member": "Ti", "r²SCAN": -0.66, "PBEsol": -0.61, "RPBE": -0.56}, {"member": "V", "r²SCAN": -0.53, "PBEsol": -0.44, "RPBE": -0.45}, {"member": "Cr"}, {"member": "Mn"}, {"member": "Fe"}, {"member": "Co"}, {"member": "Ni"}, {"member": "Cu", "r²SCAN": 0.5, "PBEsol": 0.57, "RPBE": 0.56}, {"member": "Zn", "r²SCAN": 0.29, "PBEsol": 0.39, "RPBE": 0.44}, {"member": "Ga", "r²SCAN": -0.23, "PBEsol": -0.16, "RPBE": -0.02}, {"member": "Ge", "r²SCAN": -0.07, "PBEsol": -0.18, "RPBE": 0.07}, {"member": "Y", "r²SCAN": 1.47, "PBEsol": 1.37, "RPBE": 1.48}, {"member": "Zr", "r²SCAN": 0.09, "PBEsol": 0.08, "RPBE": 0.13}, {"member": "Nb", "r²SCAN": -0.18, "PBEsol": -0.13, "RPBE": -0.14}, {"member": "Mo", "r²SCAN": -0.09, "PBEsol": -0.07, "RPBE": -0.08}, {"member": "Ru", "r²SCAN": -0.44, "PBEsol": -0.34, "RPBE": -0.36}, {"member": "Rh", "r²SCAN": -0.6, "PBEsol": -0.52, "RPBE": -0.5}, {"member": "Pd", "r²SCAN": 0.02, "PBEsol": -0.02, "RPBE": 0.06}, {"member": "Ag", "r²SCAN": 1.51, "PBEsol": 1.41, "RPBE": 1.54}, {"member": "In", "r²SCAN": 1.0, "PBEsol": 1.07, "RPBE": 1.29}, {"member": "Sn", "r²SCAN": 0.7, "PBEsol": 0.73, "RPBE": 0.91}, {"member": "Sb", "r²SCAN": 0.89, "PBEsol": 0.79, "RPBE": 1.05}, {"member": "La", "r²SCAN": 2.51, "PBEsol": 2.3, "RPBE": 2.49}, {"member": "Hf", "r²SCAN": -0.1, "PBEsol": -0.07, "RPBE": 0.0}, {"member": "Ta", "r²SCAN": -0.29, "PBEsol": -0.24, "RPBE": -0.24}, {"member": "Re", "r²SCAN": -0.43, "PBEsol": -0.32, "RPBE": -0.33}, {"member": "Ir", "r²SCAN": -0.91, "PBEsol": -0.78, "RPBE": -0.78}, {"member": "Pt", "r²SCAN": -0.76, "PBEsol": -0.67, "RPBE": -0.62}, {"member": "Au", "r²SCAN": 0.68, "PBEsol": 0.63, "RPBE": 0.76}, {"member": "Bi", "r²SCAN": 2.44, "PBEsol": 2.25, "RPBE": 2.53}]}, {"quantity": "the guest's binding to the vacancy, positive where they attract, in eV", "methods_and_checks": ["Plane-wave PAW DFT, on paths that a learned potential proposed, in cells of 100 to 120 atoms that learned potentials quenched. The other methods are single points on them, and PBEsol's and RPBE's are scaled to their own volumes. This sort of host hasn't been checked. In metallic glasses, changes between guests in the main method's mean activation over the host's own atom missed those in measured activation energies of diffusion by 105% of their size. Sites differ, and one guest's barriers in one host scatter by a median 60% of their mean."], "members": [{"member": "Li", "note": "The guest's places with and without the vacancy are 1.5 Å apart, so the difference between two sites might count as binding."}, {"member": "Be", "r²SCAN": -0.34, "PBEsol": -0.38, "RPBE": -0.37}, {"member": "B", "r²SCAN": -0.25, "PBEsol": -0.32, "RPBE": -0.28}, {"member": "Na", "note": "The guest's places with and without the vacancy are 1.7 Å apart, so the difference between two sites might count as binding."}, {"member": "Mg", "note": "The guest's places with and without the vacancy are 1.5 Å apart, so the difference between two sites might count as binding."}, {"member": "Al", "r²SCAN": 0.25, "PBEsol": 0.29, "RPBE": 0.27}, {"member": "Si", "r²SCAN": 0.02, "PBEsol": 0.01, "RPBE": 0.02}, {"member": "P", "r²SCAN": 0.14, "PBEsol": 0.06, "RPBE": 0.11}, {"member": "K", "note": "The guest's places with and without the vacancy are 2.2 Å apart, so the difference between two sites would count as binding."}, {"member": "Ti", "note": "The guest's places with and without the vacancy are 1.2 Å apart, so the difference between two sites might count as binding."}, {"member": "V", "note": "Its record lists a doubt.", "r²SCAN": -0.21, "PBEsol": -0.23, "RPBE": -0.19}, {"member": "Cr"}, {"member": "Mn"}, {"member": "Fe"}, {"member": "Co"}, {"member": "Ni"}, {"member": "Cu", "r²SCAN": 0.0, "PBEsol": 0.01, "RPBE": 0.05}, {"member": "Zn", "r²SCAN": 0.23, "PBEsol": 0.24, "RPBE": 0.27}, {"member": "Ga", "note": "Its record lists a doubt.", "r²SCAN": 0.35, "PBEsol": 0.37, "RPBE": 0.4}, {"member": "Ge", "r²SCAN": 0.37, "PBEsol": 0.36, "RPBE": 0.39}, {"member": "Y", "note": "The guest's places with and without the vacancy are 1.8 Å apart, so the difference between two sites would count as binding."}, {"member": "Zr", "note": "The guest's places with and without the vacancy are 1.5 Å apart, so the difference between two sites might count as binding."}, {"member": "Nb", "note": "The guest's places with and without the vacancy are 1.3 Å apart, so the difference between two sites might count as binding."}, {"member": "Mo", "note": "Its record lists a doubt.", "r²SCAN": 0.01, "PBEsol": 0.01, "RPBE": 0.01}, {"member": "Ru", "r²SCAN": -0.3, "PBEsol": -0.28, "RPBE": -0.25}, {"member": "Rh", "note": "Its record lists a doubt.", "r²SCAN": -0.12, "PBEsol": -0.11, "RPBE": -0.07}, {"member": "Pd", "r²SCAN": 0.24, "PBEsol": 0.24, "RPBE": 0.28}, {"member": "Ag", "r²SCAN": 0.67, "PBEsol": 0.66, "RPBE": 0.72}, {"member": "In", "r²SCAN": 1.11, "PBEsol": 1.12, "RPBE": 1.15}, {"member": "Sn", "r²SCAN": 1.09, "PBEsol": 1.1, "RPBE": 1.1}, {"member": "Sb", "r²SCAN": 1.11, "PBEsol": 1.09, "RPBE": 1.09}, {"member": "La", "note": "The guest's places with and without the vacancy are 2.0 Å apart, so the difference between two sites would count as binding."}, {"member": "Hf", "note": "The guest's places with and without the vacancy are 1.4 Å apart, so the difference between two sites might count as binding."}, {"member": "Ta", "r²SCAN": 0.29, "PBEsol": 0.3, "RPBE": 0.3}, {"member": "Re", "note": "Its record lists a doubt.", "r²SCAN": -0.21, "PBEsol": -0.19, "RPBE": -0.18}, {"member": "Ir", "r²SCAN": -0.14, "PBEsol": -0.13, "RPBE": -0.11}, {"member": "Pt", "r²SCAN": 0.21, "PBEsol": 0.2, "RPBE": 0.23}, {"member": "Au", "r²SCAN": 0.68, "PBEsol": 0.68, "RPBE": 0.69}, {"member": "Bi", "r²SCAN": 1.62, "PBEsol": 1.64, "RPBE": 1.62}]}, {"quantity": "the hop's barrier, in eV", "methods_and_checks": ["Plane-wave PAW DFT, on paths that a learned potential proposed, in cells of 100 to 120 atoms that learned potentials quenched. The other methods are single points on them, and PBEsol's and RPBE's are scaled to their own volumes. This sort of host hasn't been checked. In metallic glasses, changes between guests in the main method's mean activation over the host's own atom missed those in measured activation energies of diffusion by 105% of their size. Sites differ, and one guest's barriers in one host scatter by a median 60% of their mean."], "members": [{"member": "Li", "note": "From both sites the guest relaxed to within 1 Å of one place, so it makes no hop between them."}, {"member": "Be", "r²SCAN": 0.4, "PBEsol": 0.23, "RPBE": 0.33}, {"member": "B", "r²SCAN": 1.0, "PBEsol": 0.83, "RPBE": 0.99}, {"member": "Na", "note": "From both sites the guest relaxed to within 1 Å of one place, so it makes no hop between them."}, {"member": "Mg", "note": "From both sites the guest relaxed to within 1 Å of one place, so it makes no hop between them."}, {"member": "Al", "r²SCAN": 0.31, "PBEsol": 0.21, "RPBE": 0.23}, {"member": "Si", "r²SCAN": 0.63, "PBEsol": 0.5, "RPBE": 0.49}, {"member": "P", "r²SCAN": 0.72, "PBEsol": 0.53, "RPBE": 0.61}, {"member": "K", "note": "From both sites the guest relaxed to within 1 Å of one place, so it makes no hop between them."}, {"member": "Ti", "note": "From both sites the guest relaxed to within 1 Å of one place, so it makes no hop between them."}, {"member": "V", "note": "Its record lists a doubt.", "r²SCAN": 0.27, "PBEsol": 0.14, "RPBE": 0.24}, {"member": "Cr"}, {"member": "Mn"}, {"member": "Fe"}, {"member": "Co"}, {"member": "Ni"}, {"member": "Cu", "r²SCAN": 0.32, "PBEsol": 0.24, "RPBE": 0.28}, {"member": "Zn", "r²SCAN": 0.23, "PBEsol": 0.13, "RPBE": 0.17}, {"member": "Ga", "note": "Its record lists a doubt.", "r²SCAN": 0.31, "PBEsol": 0.23, "RPBE": 0.22}, {"member": "Ge", "r²SCAN": 0.42, "PBEsol": 0.3, "RPBE": 0.29}, {"member": "Y", "note": "From both sites the guest relaxed to within 1 Å of one place, so it makes no hop between them."}, {"member": "Zr", "note": "From both sites the guest relaxed to within 1 Å of one place, so it makes no hop between them."}, {"member": "Nb", "note": "From both sites the guest relaxed to within 1 Å of one place, so it makes no hop between them."}, {"member": "Mo", "note": "Its record lists a doubt.", "r²SCAN": 0.21, "PBEsol": 0.17, "RPBE": 0.2}, {"member": "Ru", "r²SCAN": 0.63, "PBEsol": 0.49, "RPBE": 0.58}, {"member": "Rh", "note": "Its record lists a doubt.", "r²SCAN": 0.62, "PBEsol": 0.5, "RPBE": 0.56}, {"member": "Pd", "r²SCAN": 0.44, "PBEsol": 0.35, "RPBE": 0.39}, {"member": "Ag", "r²SCAN": 0.18, "PBEsol": 0.11, "RPBE": 0.14}, {"member": "In", "note": "From both sites the guest relaxed to within 1 Å of one place, so it makes no hop between them."}, {"member": "Sn", "note": "From both sites the guest relaxed to within 1 Å of one place, so it makes no hop between them."}, {"member": "Sb", "r²SCAN": 0.38, "PBEsol": 0.24, "RPBE": 0.26}, {"member": "La", "note": "From both sites the guest relaxed to within 1 Å of one place, so it makes no hop between them."}, {"member": "Hf", "note": "From both sites the guest relaxed to within 1 Å of one place, so it makes no hop between them."}, {"member": "Ta", "note": "The guest hardly rests at its start, as its path rises by under 0.05 eV, on the band or in the single points."}, {"member": "W", "r²SCAN": 0.39, "PBEsol": 0.3, "RPBE": 0.37}, {"member": "Re", "note": "Its record lists a doubt.", "r²SCAN": 0.69, "PBEsol": 0.53, "RPBE": 0.66}, {"member": "Ir", "r²SCAN": 0.85, "PBEsol": 0.69, "RPBE": 0.77}, {"member": "Pt", "r²SCAN": 0.69, "PBEsol": 0.54, "RPBE": 0.61}, {"member": "Au", "r²SCAN": 0.45, "PBEsol": 0.33, "RPBE": 0.38}, {"member": "Bi", "note": "From both sites the guest relaxed to within 1 Å of one place, so it makes no hop between them."}]}, {"quantity": "the energy of forming the vacancy beside the guest and making the hop, over that for the host's own atom, in eV", "methods_and_checks": ["Plane-wave PAW DFT, on paths that a learned potential proposed, in cells of 100 to 120 atoms that learned potentials quenched. The other methods are single points on them, and PBEsol's and RPBE's are scaled to their own volumes. This sort of host hasn't been checked. In metallic glasses, changes between guests in the main method's mean activation over the host's own atom missed those in measured activation energies of diffusion by 105% of their size. Sites differ, and one guest's barriers in one host scatter by a median 60% of their mean."], "members": [{"member": "Li", "note": "From both sites the guest relaxed to within 1 Å of one place, so it makes no hop between them."}, {"member": "Be", "r²SCAN": 0.35, "PBEsol": 0.31, "RPBE": 0.33}, {"member": "B", "r²SCAN": 0.87, "PBEsol": 0.85, "RPBE": 0.9}, {"member": "Na", "note": "From both sites the guest relaxed to within 1 Å of one place, so it makes no hop between them."}, {"member": "Mg", "note": "From both sites the guest relaxed to within 1 Å of one place, so it makes no hop between them."}, {"member": "Al", "r²SCAN": -0.33, "PBEsol": -0.38, "RPBE": -0.41}, {"member": "Si", "r²SCAN": 0.21, "PBEsol": 0.18, "RPBE": 0.1}, {"member": "P", "r²SCAN": 0.19, "PBEsol": 0.17, "RPBE": 0.14}, {"member": "K", "note": "From both sites the guest relaxed to within 1 Å of one place, so it makes no hop between them."}, {"member": "Ti", "note": "From both sites the guest relaxed to within 1 Å of one place, so it makes no hop between them."}, {"member": "V", "note": "Its record lists a doubt.", "r²SCAN": 0.09, "PBEsol": 0.06, "RPBE": 0.06}, {"member": "Cr"}, {"member": "Mn"}, {"member": "Fe"}, {"member": "Co"}, {"member": "Ni"}, {"member": "Cu", "r²SCAN": -0.07, "PBEsol": -0.07, "RPBE": -0.14}, {"member": "Zn", "r²SCAN": -0.4, "PBEsol": -0.42, "RPBE": -0.47}, {"member": "Ga", "note": "Its record lists a doubt.", "r²SCAN": -0.44, "PBEsol": -0.44, "RPBE": -0.55}, {"member": "Ge", "r²SCAN": -0.35, "PBEsol": -0.36, "RPBE": -0.47}, {"member": "Y", "note": "From both sites the guest relaxed to within 1 Å of one place, so it makes no hop between them."}, {"member": "Zr", "note": "From both sites the guest relaxed to within 1 Å of one place, so it makes no hop between them."}, {"member": "Nb", "note": "From both sites the guest relaxed to within 1 Å of one place, so it makes no hop between them."}, {"member": "Mo", "note": "Its record lists a doubt.", "r²SCAN": -0.19, "PBEsol": -0.14, "RPBE": -0.18}, {"member": "Ru", "r²SCAN": 0.54, "PBEsol": 0.47, "RPBE": 0.46}, {"member": "Rh", "note": "Its record lists a doubt.", "r²SCAN": 0.35, "PBEsol": 0.31, "RPBE": 0.26}, {"member": "Pd", "r²SCAN": -0.19, "PBEsol": -0.19, "RPBE": -0.25}, {"member": "Ag", "r²SCAN": -0.89, "PBEsol": -0.85, "RPBE": -0.95}, {"member": "In", "note": "From both sites the guest relaxed to within 1 Å of one place, so it makes no hop between them."}, {"member": "Sn", "note": "From both sites the guest relaxed to within 1 Å of one place, so it makes no hop between them."}, {"member": "Sb", "r²SCAN": -1.13, "PBEsol": -1.15, "RPBE": -1.2}, {"member": "La", "note": "From both sites the guest relaxed to within 1 Å of one place, so it makes no hop between them."}, {"member": "Hf", "note": "From both sites the guest relaxed to within 1 Å of one place, so it makes no hop between them."}, {"member": "Ta", "note": "The guest hardly rests at its start, as its path rises by under 0.05 eV, on the band or in the single points."}, {"member": "Re", "note": "Its record lists a doubt.", "r²SCAN": 0.51, "PBEsol": 0.43, "RPBE": 0.47}, {"member": "Ir", "r²SCAN": 0.6, "PBEsol": 0.52, "RPBE": 0.5}, {"member": "Pt", "r²SCAN": 0.09, "PBEsol": 0.03, "RPBE": 0.01}, {"member": "Au", "r²SCAN": -0.62, "PBEsol": -0.65, "RPBE": -0.68}, {"member": "Bi", "note": "From both sites the guest relaxed to within 1 Å of one place, so it makes no hop between them."}]}]}